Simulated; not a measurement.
{"formula": "Y3ReO7", "space_group": "C222_1", "property": "surface energy and band edges", "of": {"face": "(0 1 1)", "termination": "2 O, with O at 0.16 Å, 2 O at 0.34 Å and 2 O at 0.47 Å beneath it as cut"}, "method": {"name": "r²SCAN on a slab, with HSE06 for the band edges that are marked so", "program": "dft"}, "notes": ["The cut breaks 12.5 Y–O (2.28 to 2.39 Å) and 2.1 Re–O (2.00 Å) bonds per nm², for the two new faces together.", "The slab is bare and stoichiometric. A learned potential (PET-OMat) chose its cut and starting positions, from which r²SCAN relaxed it, with its middle held.", "The values leave out spin–orbit coupling.", "The remaining notes are on the crystal's structure and ground state.", "The magnetic orders were compared without spin–orbit coupling, which is strong on Re, and can change which is lowest.", "r²SCAN can choose the wrong magnetic order, or give one to a crystal that really has none."], "caution": "Some of these results are doubtful; see the notes after them.", "values": {"surface_energy_J_per_m2": null, "ionisation_energy_eV": null, "electron_affinity_eV": null}, "structure": {"cell": {"a": 7.478, "b": 10.467, "c": 7.395}, "sites": [["Y", "4a", 0.0379, 0, 0], ["Y", "8c", 0.2321, 0.2676, 0.7569], ["Re", "4a", 0.502, 0, 0], ["O", "4b", 0, 0.13, 0.25], ["O", "4b", 0, 0.5727, 0.25], ["O", "4b", 0, 0.8631, 0.25], ["O", "8c", 0.1748, 0.3705, 0.038], ["O", "8c", 0.2029, 0.378, 0.4762]], "relaxed_in": "r²SCAN", "starting_structure": "a calculated one from the Materials Cloud three-dimensional crystals database, as copied in the data set Massive Atomic Diversity", "slab": {"atoms": 132, "thickness_A": 18.1, "surface_cell": {"a": 7.48, "b": 12.82, "gamma": 90.0}}}, "ground_state": {"method": "r²SCAN", "program": "dft", "energy_above_hull_meV_per_atom": 24, "magnetic_order": "antiferromagnetic"}, "notes_on_the_results": {"notes": ["The slab, or the cell that it's set against, may not have kept the crystal's state of spins and orbitals. So its figures are unreliable, and none is given as a value.", "The remaining notes are on the crystal's structure and ground state.", "Without a U, the gap in r²SCAN of a compound with moments on an open d shell can be several times too narrow."], "on_the_method": {"known_error": "None applies, since it gives no value."}}, "run_times": {"this_property": ["The learned potential PET-OMat, first guess at the structure, which DFT may not use (22 atoms): 10 s on 4 vCPUs (AMD EPYC).", "The learned potential PET-OMat, screening and relaxations of candidate slabs, 5 runs: from 83 s (at most 96 atoms, 1 face) to 13 min (at most 96 atoms, 13 faces) on 16 vCPUs (AMD EPYC), summing to 22 min.", "r²SCAN relaxation in a fixed cell, 4 runs (spin-polarised, cell with vacuum): from 2.4 min (44 atoms, 16 k-points, 8 steps) to 3.8 min (132 atoms, 6 k-points, 7 steps) on 16 vCPUs (AMD EPYC), summing to 13 min.", "r²SCAN single point, 22 runs (spin-polarised): from 24 s (22 atoms, 5×5×5 k-mesh) to 15 min (132 atoms, 15 k-points, cell with vacuum) on 16 vCPUs (AMD EPYC), summing to 86 min.", "r²SCAN single point, 3 runs (spin-polarised, cell with vacuum): from 9.9 min (110 atoms, 54 k-points) to 20 min (132 atoms, 45 k-points) on 32 vCPUs (AMD EPYC), summing to 46 min.", "r²SCAN single point with band energies, 3 runs (spin-polarised): from 14 s (22 atoms, 64 k-points, bands at 1 k-point) to 7.5 min (132 atoms, 12 k-points, bands at 14 k-points, cell with vacuum) on 16 vCPUs (AMD EPYC), summing to 11 min.", "r²SCAN single point with band energies (22 atoms, 36 k-points, bands at 1 k-point, spin-polarised): 36 s on 4 vCPUs (AMD EPYC).", "HSE06 single point with band energies (22 atoms, 36 k-points, bands at 2 k-points, spin-polarised): 77 s on 16 vCPUs (AMD EPYC).", "HSE06 single point, 2 runs (spin-polarised, cell with vacuum): 3.9 min (44 atoms, 9 k-points) and 16 min (88 atoms, 6 k-points) on 16 vCPUs (AMD EPYC).", "Together these used 65 vCPU-hours.", "These runs were for 6 cuts of its faces together."]}}